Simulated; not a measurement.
{"formula": "Pd6Au5Bi", "space_group": "Immm", "property": "electric field gradients and quadrupole couplings", "method": {"name": "r²SCAN", "program": "our DFT code", "known_error": "These runs use's own PAW data, which differ from the ground state's."}, "notes": ["Spin–orbit coupling is left out, which can move the gradients at and beside Au and Bi. In our tests it moved some heavy elements' by next to nothing, and Bi's in Bi₂Se₃ by over half."], "caution": "Some of these results are doubtful; see the notes after them.", "structure": {"cell": {"a": 4.261, "b": 7.467, "c": 12.658}, "sites": [["Pd", "4g", 0, 0.2532, 0], ["Pd", "8l", 0, 0.2464, 0.3353], ["Au", "2b", 0, 0.5, 0.5], ["Au", "4i", 0, 0, 0.1645], ["Au", "4j", 0.5, 0, 0.3219], ["Bi", "2c", 0.5, 0.5, 0]], "relaxed_in": "r²SCAN", "starting_structure": "a calculated one from the Alexandria database"}, "values": {"sites": {"Pd1": {"Vzz_1e21_V_per_m2": -4.87, "asymmetry": 0.22, "isotope": "105Pd", "quadrupole_coupling_size_MHz": 77.7, "highest_NQR_line_MHz": 23.1}, "Pd2": {"Vzz_1e21_V_per_m2": 4.61, "asymmetry": 0.23, "isotope": "105Pd", "quadrupole_coupling_size_MHz": 73.6, "highest_NQR_line_MHz": 21.8}, "Au1": {"Vzz_1e21_V_per_m2": 3.03, "asymmetry": 0.99, "isotope": "197Au", "quadrupole_coupling_size_MHz": 40.1, "highest_NQR_line_MHz": 23.1}, "Au2": {"Vzz_1e21_V_per_m2": 0.85, "asymmetry": 0.27, "isotope": "197Au", "quadrupole_coupling_size_MHz": 11.3, "highest_NQR_line_MHz": 5.72}, "Au3": {"Vzz_1e21_V_per_m2": 6.22, "asymmetry": 0.77, "isotope": "197Au", "quadrupole_coupling_size_MHz": 82.3, "highest_NQR_line_MHz": 45.0}, "Bi": {"Vzz_1e21_V_per_m2": -24.7, "asymmetry": 0.29, "Vzz_axis": "along b", "isotope": "209Bi", "quadrupole_coupling_size_MHz": 252, "highest_NQR_line_MHz": 41.8}}}, "ground_state": {"method": "r²SCAN", "program": "our DFT code", "energy_above_hull_meV_per_atom": 0, "magnetic_order": "none"}, "notes_on_the_results": {"notes": ["The gradients are for atoms at rest. Vzz is the tensor's principal value of largest size. A coupling is the size of eQVzz/h, for the isotope's tabulated quadrupole moment Q (Stone, IAEA, INDC(NDS)-0833, 2021, and for Bi arXiv:2503.19488). A site's number counts its element's sites in the structure's order.", "By Löwdin's projections in our DFT code, Bi's p orbital along the axis of Vzz holds 1.06 electrons, and the two across it 1.01 each on average. These counts move charge from anions to cations, so they compare only between sites with like neighbours, and to about 0.03 electron. In our tests an imbalance of under 0.2 electron followed the gradient poorly.", "The gradient at Pd1 and Pd2 is what is left of large parts that cancel. In our repeats of gradients over 0.3 × 10²¹ V/m² that passed our other checks, our DFT code's and VASP's sizes differed by over a quarter at 3 of 36 sites of Pd.", "The gradient at Au1, Au2 and Au3 is less sure than the known error says. Those of linear gold(I) were 11 to 38% too small, and those of square-planar gold(III) up to 1.9 mm/s off, most of all where the measured one is near zero.", "At Pd1, Pd2, Au1, Au2 and Au3, a coarser mesh of k-points may change the gradient by up to a quarter, or by 0.04 × 10²¹ V/m² where it is small.", "Where the asymmetry is near 1, Vzz's sign and axis say little."]}, "run_times": {"this_property": ["Our DFT code, r²SCAN single point with electric field gradients (12 atoms, 960 k-points): 2.4 min on 4 vCPUs (Intel Xeon).", "Our DFT code, r²SCAN single point with electric field gradients on a coarser k-mesh as a check (12 atoms, 480 k-points): 60 s on 4 vCPUs (Intel Xeon).", "Our DFT code, r²SCAN single point (12 atoms, 480 k-points): 16 s on 16 vCPUs (AMD EPYC).", "Together these used 18 vCPU-minutes."]}}